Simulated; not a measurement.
{"film": "amorphous In–Zn oxide (In:Zn = 1:2)", "defect": "an added O₂ molecule", "method": "Plane-wave PAW DFT in our DFT code, at the one k-point (¼, ¼, ¼) and at the film's own fixed lattice. r²SCAN found the structures, with the middle of a smooth cutoff at 330 eV in the searches and then at 540 eV. HSE06, DD-PBE0 and HISS are single points at those structures, at 510 eV. DD-PBE0 has 1/ε∞ = 0.249 of exact exchange, by the film's calculated ε∞, and HISS is a double range-separated hybrid. An even number of electrons was relaxed without spin, and then tested for a lower magnetic state in r²SCAN, but not in the hybrids. \"HSE06, relaxed\" is no single point, but has each structure converged again in HSE06. At each charge DFT relaxed starting structures about the site. Where a first round of those gave a form of the wanted sort, with an even number of electrons, a learned potential proposed more. The lowest form of that sort was taken, which needn't be the lowest in the cell. Where hops were searched, it then settled, step by step, into any lower minimum that it reaches with its charge kept, either over less than 0.2 eV or, if that minimum is no hop away, by a way no higher than its lowest hop. The film wasn't annealed about it. The two added O stay bonded: as a molecule at 0, a superoxide at −1 and a peroxide at −2. Unlike other even forms, the molecule was relaxed with spin, as a triplet, and has to keep at least 1.4 of its spin of 2 on its own atoms. Two separate added O may lie lower, and so may the charge −4, as two oxide ions. The first starts lay within about 3.5 Å of the chosen O, and were followed wherever they relaxed to. No dispersion correction was added, which would lower a molecule's energy in the film. Its turning and rattling are treated as harmonic vibrations, which is crude in a wide void. A hop moves the defect by over 1.5 Å, or changes which anions are bonded to each other. It keeps its charge all the way, and in r²SCAN has a barrier back of at least 0.15 eV. Ways on which the charge leaves for a band weren't aimed at, and don't count. A hop may only cross the void that it's in, and leaving that can take several times as much, so the lowest doesn't show how mobile it is. It starts beside its cell's widest void, so the barriers to leaving that are probably higher than those between narrower places. Only the triplet's moves to other voids were aimed at, and at most sites only to those in which the molecule has at least 1.6 of its spin. That shuts out narrow voids, and any where it shares its spin with the film's O. A way counts if it keeps 1.4 at every minimum, though it may have less at a saddle. Splitting, or bonding to the film's O as a singlet, may be easier. A hop's barrier is r²SCAN's highest saddle over the start, with no zero-point energy or correction for images. Where it has several, those within 0.1 eV of that one were tested too, and some lower ones, as where its prefactor is large. Its rate adds the waiting time over any of them that lengthens the wait by a quarter or more in some method. An untested one may still be the slowest. A rate is along that one way, and counts no time in any minimum but the start. A hop's end may fall further. A single hop may be undone, so these aren't the activation energies of diffusion. Rates are from harmonic transition-state theory with quantum modes and no thermal expansion, times Skodje and Truhlar's tunnelling factor for a parabolic barrier. A prefactor is one saddle's rate divided by exp(−barrier/kT), so it includes the zero-point energy, which the barrier leaves out. Every method's rate has r²SCAN's prefactor, in which any other mode within 15 cm⁻¹ of zero counts as 15. A hop is a site's lowest of its sort in r²SCAN, even where the defect would sooner ionise. A site has no value where none of that sort was converged, and may have none where its search suggests a lower one, so those that have one needn't be typical. Nor has it one in a method in which the hop is shallow, with a filled level at its start or a counted saddle over the conduction edge or within 0.3 eV of it. Of a site's hops that end with the same sort of bonds among anions, only the lowest counts, and none does where a lower way was left unjoined. Two sites that lead to one form and hop count once. Each quantity is over the sites that have it in all the methods shown, if there are at least four, and a method that lacks over a fifth of its sites isn't shown. Any groups are by the metals about the defect's anion at the start.", "film's_making": "The film is modelled by 7 cubic, periodic and stoichiometric cells of 156 atoms, with no surface and no hydrogen of their own. A learned potential cooled each from a melt, at 10 K/ps from 1,900 to 700 K, at no pressure. 1 more of this film's cells was dropped for beginning to crystallise. r²SCAN relaxed the cells to zero pressure, though a cube keeps a shear stress of about 1 GPa, and aged them: it put a vacancy (neutral, and +2) or a proton at each O, or a hydride beside each metal atom, relaxed, undid that and relaxed again, and kept any form that was over 0.04 eV lower with no O–O or metal–metal bond. A wider search can still find lower ones. A sputtered or ALD film isn't made so, and its structure may differ.", "known_errors": {"hops": "At 14 sites of seven such defects in two compositions, r²SCAN's search was repeated with about twice the starts and paths. Two, of F and Cl in an O's place, found lower starts and hadn't ended. Of the others' 14 lowest barriers, eight stayed within 0.05 eV, and six fell, by 3 to 23%, so a lower hop is often missed. Converged again in cells four times as large, in r²SCAN at the lower cutoff, 13 barriers moved by 0.06 eV (root mean square; 4% of their mean), and one of them by about 20%. Another, which moves 26 atoms, didn't converge there. At the same structures, 94 r²SCAN barriers, none of them O₂'s, differed in VASP by 0.05 eV (root mean square; 4% of their mean), and the oxide ion's by 9%. Against the RPA at the same structures, 131 barriers of F, Cl, N₂ and the oxide ion differed by 8% in r²SCAN, 4% in HSE06, 5% in DD-PBE0 and 14% in HISS (root mean squares, over their mean of 1.3 eV). These defects' prefactors weren't tested, and nor was the harmonic approximation."}, "lab_check": {"hops": "We know of no measured barrier or rate that is surely this defect's, so these values are unchecked."}, "density_g/cm³": 6.17, "sites": "7 in 7 cells, each an O that was chosen beside its cell's widest void", "of_which_are_in_a_lower_form_of_their_cell,_to_which_the_defect_led,_and_needn't_be_typical": 1, "sites_at_which_a_hop_was_found,_by_charge": {"0": 5}, "the barrier of the lowest hop found at charge 0 (O₂ moves to another place), in eV": {"sites": 4, "mean": {"r²SCAN": 1.66, "HSE06": 1.81, "DD-PBE0": 1.81, "HISS": 1.94, "HSE06, relaxed": 1.78}, "standard_deviation": {"r²SCAN": 0.7, "HSE06": 0.67, "DD-PBE0": 0.67, "HISS": 0.68, "HSE06, relaxed": 0.69}, "least": {"r²SCAN": 0.84, "HSE06": 0.99, "DD-PBE0": 1.0, "HISS": 1.08, "HSE06, relaxed": 0.96}, "most": {"r²SCAN": 2.54, "HSE06": 2.62, "DD-PBE0": 2.62, "HISS": 2.73, "HSE06, relaxed": 2.64}, "note": "Those that have it needn't be typical. At 4 of them, in some method and with electrons at the conduction edge, the defect may sooner change its charge."}, "log10 of the rate per second of the lowest hop found at charge 0 (O₂ moves to another place), at 100 °C": {"sites": 4, "mean": {"r²SCAN": -9.6, "HSE06": -11.6, "DD-PBE0": -11.6, "HISS": -13.3, "HSE06, relaxed": -11.2}, "standard_deviation": {"r²SCAN": 9.1, "HSE06": 8.7, "DD-PBE0": 8.6, "HISS": 8.8, "HSE06, relaxed": 9.0}}, "log10 of the rate per second of the lowest hop found at charge 0 (O₂ moves to another place), at 250 °C": {"sites": 4, "mean": {"r²SCAN": -3.2, "HSE06": -4.6, "DD-PBE0": -4.6, "HISS": -5.8, "HSE06, relaxed": -4.3}, "standard_deviation": {"r²SCAN": 6.4, "HSE06": 6.1, "DD-PBE0": 6.1, "HISS": 6.2, "HSE06, relaxed": 6.3}}, "log10 of the rate per second of the lowest hop found at charge 0 (O₂ moves to another place), at 400 °C": {"sites": 4, "mean": {"r²SCAN": 0.4, "HSE06": -0.7, "DD-PBE0": -0.7, "HISS": -1.7, "HSE06, relaxed": -0.5}, "standard_deviation": {"r²SCAN": 4.9, "HSE06": 4.6, "DD-PBE0": 4.6, "HISS": 4.7, "HSE06, relaxed": 4.8}}}